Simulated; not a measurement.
{"formula": "CsZn4P3", "space_group": "P4/mmm", "property": "Bader charges", "method": {"name": "r²SCAN, with Bader's analysis of the density", "program": "our DFT code", "known_error": "In our tests on over 100 crystals, our DFT code's and VASP's mean charges of an element differed by 0.01 e in the median, and by about 0.3 e at most, in perchlorates, where our DFT code's match a calculation with all the electrons."}, "notes": ["Sites are numbered by element in the order of the structure's list, and are given only where an element's atoms differ by 0.05 e or more.", "A Bader charge is not an oxidation state: in a salt it's usually smaller, and in an alloy it also counts how the atoms share the space.", "Our own script averages the atoms' charges, and gives any maximum of the density on a bond between two like atoms of a non-metal or metalloid to those atoms."], "caution": "The crystal's structure or ground state is in some doubt; see the notes after the results.", "structure": {"cell": {"a": 4.056, "c": 10.421}, "sites": [["Cs", "1a", 0, 0, 0], ["Zn", "4i", 0, 0.5, 0.3491], ["P", "1b", 0, 0, 0.5], ["P", "2h", 0.5, 0.5, 0.227]], "relaxed_in": "r²SCAN", "starting_structure": "a measured one from the Crystallography Open Database"}, "values": {"mean_charges_e": {"Cs": 0.78, "Zn": 0.65, "P": -1.13}, "charges_of_unlike_sites_e": {"P1": -1.19, "P2": -1.09}, "mean_basin_volumes_Å3": {"Cs": 35.5, "Zn": 13.8, "P": 27.0}}, "ground_state": {"method": "r²SCAN", "program": "our DFT code", "energy_above_hull_meV_per_atom": 0, "magnetic_order": "none"}, "notes_on_the_results": {"notes": ["The remaining notes are on the crystal's structure and ground state.", "Learned potentials relaxed some other structures of this formula and put them higher, and DFT didn't calculate them, so one may still be lower.", "In r²SCAN, a gap as narrow as this crystal's is often half the real one, or less."]}, "run_times": {"this_property": ["Our DFT code, r²SCAN single point with Bader charges (8 atoms, 256 k-points): 8 s on 4 vCPUs (AMD EPYC)."]}}